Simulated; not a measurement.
{"formula": "NbSe2", "space_group": "R3m", "property": "a calculation that gave no result", "of": {"calculation": "a search for hops corrected by DFT", "settings": {"ion": "Se", "by": "interstitial", "directions": 3}}, "method": {"name": "a search for hops corrected by DFT, for the crystal as relaxed in r²SCAN+rVV10", "program": "UPET 0.3.1, and the DFT code"}, "notes": ["The remaining notes are on the crystal's structure and ground state.", "r²SCAN+rVV10 can give a metal moments that are too large, or that the real one lacks, and can choose the wrong order."], "caution": "The crystal's structure or ground state is in some doubt; see the notes after the results.", "structure": {"cell": {"a": 3.473, "c": 19.38}, "sites": [["Nb", "3a", 0, 0, 0], ["Se", "3a", 0, 0, 0.2474], ["Se", "3a", 0, 0, 0.4196]], "relaxed_in": "r²SCAN+rVV10", "starting_structure": "a measured one from the Crystallography Open Database"}, "ground_state": {"method": "r²SCAN+rVV10", "program": "dft", "energy_above_hull_meV_per_atom": 0, "magnetic_order": "ferromagnetic", "kind_of_order_is_decided_in_this_method": false}, "notes_on_the_results": {"notes": ["No barrier is given for interstitial Se in all three directions, since DFT didn't settle the saddle in 10 steps from the learned potential's structure. The search ran in the learned potential PET-OMat, in a supercell of 48 atoms that repeats every 10.3 Å, with the crystal's lattice held. The interstitial is neutral, since the crystal is a metal. As the potential relaxes it in this supercell, without DFT, the interstitial can rest in several forms. Form A is at (0.67, 0.33, 0.19), with 1 Nb at 2.67 Å and 6 Se at 2.53 to 2.94 Å. Form B, which is 0.25 eV higher, is a pair of Se atoms 2.33 Å apart that share one Se2 site. Form C, which is 0.61 eV higher, is at (0.21, 0.10, 0.15), with 1 Nb at 2.88 Å and 3 Se at 2.46 to 2.52 Å. Form D, which is 0.64 eV higher, is a pair of Se atoms 2.33 Å apart that share one Se1 site. Energies are counted from the interstitial's lowest form, and the potential's values, in the same supercell, are in brackets. Those values, all of the potential's other figures below and the lengths of the hops come from structures that the potential relaxed and DFT didn't. The interstitial's hop calculated in r²SCAN+rVV10 is one from form B to form D, in which 3 atoms move together, by 3.96, 1.24 and 1.20 Å, with its saddle at 3.68 eV (1.72). DFT's steps broke off before they had settled the saddle at 3.68 eV, so that energy is only the last step's, and is no result. The potential's own energies, on structures that it relaxed and DFT didn't, give 1.72 eV in this supercell. Taken as they stand, DFT's give a path in all three directions at 3.68 eV. That figure comes from a run that broke down, so it is no result. The path also needs 3 other kinds of hop, with lower saddles, which only the potential calculated. The potential's own figures are also in doubt, since the interstitial's forms shift against each other by 0.18 eV between supercells of 48 and 192 atoms. Within one search, any second potential only recalculates the energies, with no atom moved, and its figures aren't given here.", "The remaining notes are on the crystal's structure and ground state.", "The magnetic order is undecided, since the lowest states are too close to rank with confidence.", "The gap depends on the order: in r²SCAN+rVV10 and on the same k-points, another state, with opposed spins and no net moment, has a gap of 0.26 eV."]}, "run_times": {"this_calculation": ["The learned potential PET-OMat, relaxations and nudged elastic bands for an interstitial's hops, then single points of the smaller cell in MACE-MPA-0 (49 atoms, at least 19 paths, minima and saddles relaxed again with 193 atoms): 1.7 h on 16 vCPUs (AMD EPYC).", "The learned potential PET-OMat, finite-difference Hessian to precondition DFT's steps, 2 runs (49 atoms): 21 to 29 s each on 4 vCPUs.", "r²SCAN+rVV10 single point, 3 runs (49 atoms, 54 k-points, spin-polarised): 1.9 to 2.8 min each on 16 vCPUs (AMD EPYC), summing to 6.9 min.", "r²SCAN+rVV10 single point, 11 runs (49 atoms, 54 k-points, spin-polarised): 1.7 to 3.3 min each on 16 vCPUs (AMD EPYC), summing to 29 min.", "Together these used 37 vCPU-hours."]}}